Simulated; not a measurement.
{"formula": "InHf3N2", "space_group": "P6_3/mmc", "property": "vacancy", "of": {"defect": "Hf vacancy", "site": ["Hf", "4f", "1/3", "2/3", 0.1287], "charge": 0}, "method": {"name": "r²SCAN supercell, relaxed in a fixed cell", "program": "dft", "known_error": "In 25 pure metals the vacancy's energy was 0.3 eV from the measured one on average and up to 1.1 eV off; no alloy or metallic compound was checked, and of magnetic compounds only two oxides, whose O vacancies were 0.3 and 0.9 eV too high."}, "notes": ["It is in a supercell of 108 atoms that repeats every 9.6 Å.", "Its cell was run without spin, so no moment was looked for.", "In the compound the chemical potential of Hf is at most its element's, and wherever it is lower, the vacancy costs less by as much.", "An element's sites are numbered in the order in which the structure lists them.", "The values leave out spin–orbit coupling."], "structure": {"cell": {"a": 3.201, "c": 20.257}, "sites": [["In", "2b", 0, 0, 0.25], ["Hf", "2a", 0, 0, 0], ["Hf", "4f", "1/3", "2/3", 0.1287], ["N", "4f", "1/3", "2/3", 0.5632]], "relaxed_in": "r²SCAN", "starting_structure": "a calculated one from the Open Quantum Materials Database"}, "values": {"formation_energy_with_its_atom_put_in_its_element_eV": 2.53, "the_same_with_no_atom_moved_eV": 2.93, "element_as": "hcp Hf (space group P6_3/mmc)", "change_of_net_moment_muB": null}, "ground_state": {"method": "r²SCAN", "program": "dft", "energy_above_hull_meV_per_atom": 27, "magnetic_order": "none"}, "notes_on_the_results": {"notes": ["Of the sites that DFT relaxed, the cheapest is Hf2.", "Relaxing moves the nearest atoms: 3 N by 0.06 Å outwards.", "A learned potential (PET-OMat) gave DFT its first guesses, and found no other low minimum by pushing the atoms around this vacancy. Also relaxed: Hf1, 0.03 eV higher (its largest move is N's 0.13 Å)."]}, "run_times": {"this_property": ["The learned potential PET-OMat, relaxations of a supercell with a vacancy (107 atoms, 2 defect positions): 33 s on 16 vCPUs (AMD EPYC).", "r²SCAN relaxation in a fixed cell, 3 runs (18 k-points): from 98 s (107 atoms, 5 steps) to 3.4 min (108 atoms, 5 steps) on 16 vCPUs, summing to 7.2 min.", "r²SCAN single point, 2 runs (12 atoms): 7 s (162 k-points) and 32 s (972 k-points) on 4 vCPUs (Intel Xeon).", "r²SCAN single point, 2 runs (107 atoms, 18 k-points): 7.6 to 8.9 min each on 4 vCPUs.", "r²SCAN single point, 2 runs (107 atoms, 108 k-points): 93 s to 4.8 min each on 16 vCPUs (AMD EPYC).", "Together these used 4.9 vCPU-hours.", "Its runs, timed or not, include those on the perfect crystal, but not any shared ones behind its element's energy."]}}